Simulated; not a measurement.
{"fragment": "RuO4", "formula": "RuO4", "covered_by": "NH*, 12 in the cell, or 8.9 a nm²", "face": "Ru(10-15)", "about": "Part of a network of reactions for the thermal atomic layer deposition of Ru on itself. The slab was cut from the crystal at rev-vdW-DF2's lattice (a = 2.711, c = 4.276 Å), and is 7.2 Å thick, with its lowest 50% of atoms held. It has narrow (0001) terraces, between steps of both close-packed sorts. In rev-vdW-DF2's tests of this slab with Cl, CO and an adatom, a finer k-mesh than the energies' moved an energy of adsorption by up to 0.01 eV (0.6%), a wider cell (where the site was the same) by 0.01 eV (0.6%), and more held layers by 0.13 eV (7.0%), where the percentages are of those energies' mean size.", "method": "Plane-wave PAW DFT in our DFT code. rev-vdW-DF2 made the structures and vibrations, from starts that learned potentials proposed, and r²SCAN+rVV10, optB88-vdW and RPBE are single points on those structures. optB88-vdW is close kin to rev-vdW-DF2, so their agreement shows little. RPBE has no dispersion, so it binds large fragments too weakly, to the slab and to each other. A star marks what is adsorbed. Energies are electronic, with no zero-point energy unless they say so. PET-MAD ran with D3 dispersion. The slab is Ru80, with its lowest 40 atoms held, in a cell of 1.35 nm² by 22.5 Å, with a dipole correction. Its k-mesh is 2×2 shifted for structures and 3×3 for energies, which are extrapolated from a Gaussian smearing of 0.2 eV. Each energy had a search for lower electronic states. rev-vdW-DF2's also tested for a magnet, and the other methods have spin only where it found one. In a bond or a structure the slab's atoms are marked (s) and the layer's (l), and z is from the slab's highest atom under the layer alone. Atoms count as bonded within 1.22 times the sum of their covalent radii plus 0.1 Å, and hollows of different stacking aren't told apart. Wavenumbers are with the slab held still, so by the reduced mass the stretch of a bond to one of its atoms is too low, by up to about half where that atom is much the lighter. The layer is held still too, so the stretch of a heavy atom's bond to one of its light atoms can be several times too low. The layer's copies are spectators, and whatever the equation names is added to them. Every structure has that same count, which stay whole on the slab but are arranged anew, and its energy is taken against the layer alone, as its own search arranged it, which needn't be the lowest way. What is added can squeeze the spectators into the rest of a small cell, which can cost more than on a wide face at this coverage. Only a metal atom that is added, bare or in a complex, may bond to spectators, and not if one of its ligands is their like. Any other bond to one counts as another species, and so as another step. Whether such a layer would form, or last at a process's temperature, isn't tested here.", "the_layer_alone_in_rev-vdW-DF2": {"copies_by_their_bonds": {"N to 3 Ru": 8, "N to 4 Ru": 2, "N to 2 Ru": 2}}, "known_errors": ["Against 9 binding energies of H, O and small molecules on Ru, Rh and Ir, derived from measurements, the mean absolute error was 0.33 eV (29% of the mean size) in rev-vdW-DF2, 0.49 (43%) in r²SCAN+rVV10, 0.33 (29%) in optB88-vdW and 0.29 (25%) in RPBE. In rev-vdW-DF2, all of them were too strong. RPBE's error is mostly that of NH₃ and two alkanes, which it binds too weakly or not at all. In rev-vdW-DF2, 7 differences between them of over 0.2 eV (0.61 on average) were 25% off, and 100% had the right sign. So rev-vdW-DF2 missed our pass mark (0.2 eV and 25%, with differences under 50% off and 85% right in sign). Trends between faces are barely tested. No measured case had a halogen, a precursor or a large ligand, or was on Mo or a compound.", "In all 26 whole reactions that were checked against tabulated enthalpies (of metal halides, carbonyls and RuO₄), all four methods put the way from the gaseous precursor to the film too far uphill, by a mean 1.6 to 1.9 eV a molecule (47% to 57% of the mean size). Their spread doesn't show this error, and how it's shared among the steps is unknown.", "That check is of clean faces. Among spectators only two values were checked, water's binding among O on Ru and CO's barrier to burning among O on Rh (with 0.44 of a layer, against the measured 0.5), and the mean absolute error was 0.18 eV (20% of the mean size) in rev-vdW-DF2, 0.33 (37%) in r²SCAN+rVV10, 0.18 (21%) in optB88-vdW and 0.27 (30%) in RPBE. These are too few for a pass.", "A lower arrangement may exist. A fragment that is no step's reactant has seldom had such a start.", "Of 161 random states and tops on covered faces, a search twice as long from another seed found one lower by over 0.1 eV for 29 (18%), by 1.12 eV at most, and only a higher one for 25. It found one for 1 of the 2 that had none.", "In 14 random cases with no spin in the narrower cells, VASP's r²SCAN+rVV10 gave the saddles' heights over their two ends within 0.008 eV of this program's on average (1.0% of their mean size), and 0.04 eV at worst."], "search": "The learned potential PET-MAD relaxed 56 starts, and then 32 changes to the lowest. The starts brought the free molecule down onto the layer or into a hole in it, or took its poses from the clean face, so a lower form may lie behind a barrier. Some were set aside, as two spectators came within bonding distance (2 starts); a spectator broke up (1 start). Another learned potential relaxed the lowest again. DFT relaxed 4 of the proposed structures.", "reaction": "RuO4(g) → RuO4*", "its_energy_eV": {"covered": {"rev-vdW-DF2": -4.45, "r²SCAN+rVV10": -5.18, "optB88-vdW": -4.47, "RPBE": -2.19, "range": "2.99 eV, 73% of their mean size (0.73 eV without RPBE)", "signs": "agree"}, "clean": {"rev-vdW-DF2": -6.56, "r²SCAN+rVV10": -7.36, "optB88-vdW": -6.55, "RPBE": -4.66}}, "rise_from_the_clean_face_eV": {"rev-vdW-DF2": 2.11, "r²SCAN+rVV10": 2.18, "optB88-vdW": 2.08, "RPBE": 2.48, "range": "0.40 eV, 18% of their mean size (0.10 eV without RPBE)", "signs": "agree"}, "entrance": "PET-MAD pressed the molecule through the layer onto the slab and lifted it off in several ways, and DFT relaxed only the highest point of the lowest one or two, with the height of its centre held and springs that keep its bonds from stretching far, which can raise it. A point whose layer then moved by over 0.8 Å is passed over, so the easiest way in may be lower. It lay 2.0 Å from the slab, and at -0.49 eV against the free molecule in rev-vdW-DF2. So no clear barrier over the gas was seen, but the potential may hide one further in. In rev-vdW-DF2 it takes 1.7 eV/Å to hold it there, so it's on a steep slope, and the top lies elsewhere.", "in_rev-vdW-DF2": {"bonded": "Ru to 4 Ru; O to 2 Ru (×2); O to 1 Ru (×2)", "bonded_on_the_clean_face": "Ru to 5 Ru; O to 1 Ru (×2); O to 2 Ru (×2)", "bonds_to_the_slab_Å": {"Ru1–Ru(s)": [2.55, 2.6, 2.98, 3.02], "O2–Ru(s)": [2.02, 2.07], "O3–Ru(s)": [1.97], "O4–Ru(s)": [2.01, 2.06], "O5–Ru(s)": [1.96]}, "own_bonds_Å": {"Ru1–O2": 2.06, "Ru1–O3": 1.87, "Ru1–O4": 2.06, "Ru1–O5": 1.88}, "bader_charge_e": -2.19, "bader_charges_e": {"Ru1": 1.25, "O2": -0.89, "O3": -0.82, "O4": -0.89, "O5": -0.84}, "work_function_eV": {"the_layer_alone": 3.42, "with_it": 3.94}, "wavenumbers_cm-1": "102 107 158 178 229 250 303 343 417 421 448 459 482 553 576", "to_the_nearest_spectators_Å": ["O3–N(l) 3.04", "O3–N(l) 3.06", "O2–N(l) 3.08"], "structure_Å": "Ru1 0.00 0.00 0.91; O2 1.43 1.45 1.19; O3 -1.13 -1.48 1.00; O4 1.64 -1.20 1.19; O5 -1.34 1.32 0.96; Ru(s) 0.10 -0.01 -1.64; Ru(s) -2.17 1.12 -0.80; Ru(s) -1.93 -1.59 -0.79; Ru(s) 2.40 0.22 -0.08; Ru(s) 1.94 2.93 -0.16; Ru(s) 2.57 -2.41 -0.12; N(l) 0.12 -4.02 -0.13; N(l) -4.14 -1.81 1.40; N(l) 4.27 0.42 0.61"}, "doubts": ["Some of these results are doubtful; see the notes after them."], "notes_on_the_results": {"doubts": ["On PET-MAD 26 of 112 starts of RuO4* on the clean face broke up, so it may split as it lands. Its state is only the lowest that stayed whole."]}, "run_times": ["a search for a fragment's layers with the learned potential PET-MAD (128 atoms): 2,091 s on 16 vCPUs (AMD EPYC).", "anneals by molecular dynamics, and relaxations with a learned potential, and not DFT (104 atoms): 143 s on one shared H100.", "relaxations with a learned potential, and not DFT, 2 runs (104 to 109 atoms): 1 to 2 s each on one shared H100.", "rev-vdW-DF2 relaxation of a slab in our DFT code, 9 runs (104 to 109 atoms): 121 to 593 s each on 16 vCPUs (AMD EPYC, Intel Xeon).", "rev-vdW-DF2 single point on a slab in our DFT code, with a search for lower electronic states, 6 runs (104 to 109 atoms): 29 to 2,242 s each on 16 vCPUs (AMD EPYC, Intel Xeon).", "a search for a fragment's poses with the learned potential PET-MAD (85 atoms): 963 s on 16 vCPUs (AMD EPYC).", "a search for a fragment's poses among spectators with the learned potential PET-MAD (109 atoms): 925 s on 16 vCPUs (Intel Xeon).", "r²SCAN+rVV10 single point on a slab in our DFT code, with a search for lower electronic states, 4 runs (104 to 109 atoms): 251 to 726 s each on 16 vCPUs (AMD EPYC, Intel Xeon).", "optB88-vdW single point on a slab in our DFT code, with a search for lower electronic states, 4 runs (104 to 109 atoms): 62 to 99 s each on 16 vCPUs (AMD EPYC, Intel Xeon).", "RPBE single point on a slab in our DFT code, with a search for lower electronic states, 4 runs (104 to 109 atoms): 60 to 292 s each on 16 vCPUs (AMD EPYC, Intel Xeon).", "rev-vdW-DF2 force constants of an adsorbate by finite differences in our DFT code (109 atoms): 1,081 s on 16 vCPUs (Intel Xeon).", "rev-vdW-DF2 relaxation with a molecule's height held in our DFT code, with the learned potential PET-MAD choosing the steps (109 atoms): 353 s on 16 vCPUs (AMD EPYC)."]}